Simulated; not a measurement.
{"formula": "La3ScMg4", "space_group": "P4/mmm", "property": "orbital make-up of the electronic states", "method": {"name": "r²SCAN, with Löwdin's projections of the states", "program": "our DFT code", "known_error": "In our tests on 61 crystals, our DFT code and VASP agreed within 0.05 eV on a centre and 1 point on a share nine times in ten, but another choice of orbitals often changes a share by 10 to 60% of itself, and typically moves a centre by 0.1 eV, or by 0.3 for an early metal's d and 0.7 for a metal's p."}, "notes": ["Our DFT code projects the states on free atoms' orbitals, made orthogonal by Löwdin's method, and our own script averages over energy, so counts and shares are approximate.", "A shell's centre is the mean energy of the middle 80% of its filled states, over all its element's atoms, and its marks are the means around their 10% and 90% points. Its count includes its share of the bonds, so a formally empty shell has one too.", "Energies are from the Fermi level, and states are counted down to −12 eV, or −17 for La 5d and Sc 3d. A shell may have gaps between its marks, so its centre is a mean and needn't be a level. Weight in a distant band can pull a mark far out, and the centre too.", "Densities of states are of both spins, and are converged to about 5%, except beside narrow peaks and in dips. Those at the Fermi level are averaged over about 0.1 eV, so beside a steep edge they take in its tail.", "The rest of the states lies in shells that aren't named, such as most elements' outer s, or in no orbital, as between the atoms. Most metals' empty p shells aren't projected on, so their neighbours' counts and shares take in part of that weight.", "The d shells of La and Sc are wide enough to take in part of the neighbours' states, so their weight in the filled states and at the Fermi level can be too high.", "The f shell of La is empty in the free atom, so its count is mixed in from other states, and its weight in the filled states and at the Fermi level depends much on the projection."], "caution": "The crystal's structure or ground state is in some doubt; see the notes after the results.", "structure": {"cell": {"a": 3.85, "c": 15.857}, "sites": [["La", "1a", 0, 0, 0], ["La", "2g", 0, 0, 0.2634], ["Sc", "1b", 0, 0, 0.5], ["Mg", "2h", 0.5, 0.5, 0.1307], ["Mg", "2h", 0.5, 0.5, 0.3972]], "relaxed_in": "r²SCAN", "starting_structure": "a calculated one from the Alexandria database"}, "values": {"filled_shells": {"La 5d": {"electrons_per_atom": 2.8, "centre_eV": -1.13, "lower_mark_eV": -2.8, "upper_mark_eV": -0.2}, "La 4f": {"electrons_per_atom": 0.1, "centre_eV": -0.66, "lower_mark_eV": -1.8, "upper_mark_eV": -0.1}, "Sc 3d": {"electrons_per_atom": 2.0, "centre_eV": -0.92, "lower_mark_eV": -2.5, "upper_mark_eV": -0.2}}, "states_at_the_fermi_level_per_eV_per_atom": 0.84, "mean_states_per_eV_per_atom_in_ranges_from_the_fermi_level": {"−1.5 to 0 eV": 0.89, "−0.3 to 0 eV": 0.86, "0 to 0.3 eV": 1.19, "0 to 1.5 eV": 1.14}, "shares_at_the_fermi_level_percent": {"La 5d": 53, "Sc 3d": 19, "La 4f": 5, "the rest": 23}, "states_at_the_fermi_level_per_eV_per_atom_of_its_element": {"La 5d": 1.19, "La 4f": 0.11, "Sc 3d": 1.25}}, "ground_state": {"method": "r²SCAN", "program": "our DFT code", "energy_above_hull_meV_per_atom": 36, "magnetic_order": "ferrimagnetic", "kind_of_order_is_decided_in_this_method": false}, "notes_on_the_results": {"notes": ["Within 1.5 eV of the Fermi level the density of states, per eV and atom and averaged over about 0.1 eV, is highest (1.80) at the upper end of that range. Within 1.5 eV of the Fermi level it is lowest (0.43) at +0.60 eV.", "The remaining notes are on the crystal's structure and ground state.", "The magnetic order is undecided, since the lowest states are too close to rank with confidence. DFT often gives a metal weak moments that the real one lacks, so this one's may not be real."]}, "run_times": {"this_property": ["Our DFT code, r²SCAN single point with density of states, 2 runs (8 atoms, 1,445-point k-mesh for the density of states, spin-polarised): 34 s (243 k-points) and 5.5 min (784 k-points) on 16 vCPUs (AMD EPYC)."]}}